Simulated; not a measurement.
{"formula": "KCuZrSe3", "space_group": "Cmcm", "property": "point defect", "of": {"defect": "Cu vacancy"}, "method": {"name": "HSE06 supercell at one k-point, with the atoms held where r²SCAN left them after a search in PBEsol, and corrected for its size", "program": "VASP 6.6.1, with our DFT code for the band gap and the permittivities, and pydefect 0.10.1 for the correction"}, "notes": ["A shallow level's depth isn't the hybrid's own, since the model takes its mass and permittivity from the study in r²SCAN.", "The remaining notes are on the crystal's structure and ground state.", "r²SCAN puts Cu's and Ag's filled d levels too high, so such a compound's gap is typically 0.6 to 1.1 eV too narrow, and can close."], "caution": "Some of these results are doubtful; see the notes after them.", "structure": {"cell": {"a": 3.898, "b": 14.682, "c": 10.206}, "sites": [["K", "4c", 0, 0.2519, 0.25], ["Cu", "4c", 0, 0.5328, 0.25], ["Zr", "4a", 0, 0, 0], ["Se", "4c", 0, 0.9328, 0.25], ["Se", "8f", 0, 0.3765, 0.5541]], "relaxed_in": "r²SCAN", "starting_structure": "a calculated one from the Materials Project"}, "values": {"host_band_gap_eV": 1.01, "stable_charges": [0, -1], "transition_levels": [{"charges": "0/-1", "above_valence_band_eV": 0.0, "below_conduction_band_eV": 1.01, "kind": "shallow acceptor"}]}, "ground_state": {"method": "r²SCAN", "program": "our DFT code", "energy_above_hull_meV_per_atom": 0, "magnetic_order": "none"}, "notes_on_the_results": {"notes": ["Charges from +1 to −1 were calculated, in a supercell of 60 atoms whose images lie 10.2 Å apart. There, at one mean-value k-point, away from Γ, VASP relaxed six defect structures with PBEsol, and then, with r²SCAN, the best at each charge that the defect held. A relaxation stops, often at its first step in the second functional, once it is predicted to gain under 4 meV more in the first or 8 meV in the second, and that gain is counted. One that runs out of steps may have up to 50 meV left. The size correction (after Kumagai and Oba) uses a static permittivity of 8 to 137 by axis, from our DFT code's perturbation theory with r²SCAN. That functional gives this crystal a direct gap of only 0.51 eV, so the permittivity is a rough one, from a coarse k-mesh that avoids the points of high symmetry.", "VASP then ran HSE06 on two of the defect's structures and on the perfect cell, with the atoms held. Those are the states that were stable in r²SCAN or might become so, and the hybrid hasn't tested any other charge. The valence-band top is the perfect cell's highest level, moved by r²SCAN's step from its k-point to the true top, and the gap of 1.0 eV is HSE06's by our DFT code.", "As the Fermi level rises through the gap, the defect's charge goes from 0 to −1. (0/−1) is shallow: no deeper state of its hole was found, and a hydrogen-like model with a calculated band mass of 0.44 free-electron masses binds it by under 0.01 eV. No positive state was found to be stable in the gap.", "Counting from the valence-band top, the study from r²SCAN's energies, in the same gap, has (0/−1) shallow, under 0.01 eV from the valence-band top by a hydrogen-like model.", "At a charge of −1, its 4 nearest Se (at first 2.40 to 2.44 Å away) move by under 0.05 Å on average.", "In HSE06 some of the charge is in a band at a charge of 0, so that state is left out.", "These further numbers aren't settled. A state at a charge of 0 isn't counted, since some of the charge is in a band. If it is counted, then by HSE06's own states, at 0 and −1, (0/−1) lies 0.03 eV inside the valence band. The energy of so spread a hole depends on the cell. At its one k-point, the perfect crystal's highest filled level lies 0.15 eV below the valence-band top, and the hole gains up to 0.09 eV by exchange with itself."], "on_the_method": {"known_error": "This sort of defect wasn't checked systematically, but donors' levels deeper than 0.1 eV were 0.3 eV from measured ones on average, and anion vacancies' 0.5 eV."}}, "run_times": {"this_property": ["Our DFT code, r²SCAN single point (12 atoms, 48 k-points): 15 s on 4 vCPUs (Intel Xeon Platinum 8488C).", "Our DFT code, HSE06 single point with band energies (12 atoms, 81 k-points, bands at 3 k-points): 5.0 min on 16 vCPUs (Intel Xeon).", "Our DFT code, r²SCAN single point with band energies (12 atoms, 81 k-points, bands at 4 k-points): 9 s on 4 vCPUs (AMD EPYC).", "Our DFT code, r²SCAN DFPT permittivity and Born charges with their ground state (12 atoms, 48 k-points): 2.6 min on 16 vCPUs (AMD EPYC).", "Our DFT code, r²SCAN DFPT Γ-point phonons with their ground state (12 atoms, 48 k-points): 41 min on 16 vCPUs (Intel Xeon).", "pydefect, finite-size charge corrections, 6 runs: 3 to 4 s each on 4 vCPUs, summing to 19 s.", "Its runs, timed or not, include those on the perfect crystal, and the semilocal search for the defect's structures."]}}